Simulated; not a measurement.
{"formula": "InGaSb2", "space_group": "I-42d", "property": "vacancy", "of": {"defect": "Sb vacancy", "charge": 0}, "method": {"name": "r²SCAN+rVV10 supercell, relaxed in a fixed cell", "program": "dft", "known_error": "In 25 pure metals the vacancy's energy was 0.3 eV from the measured one on average and up to 1.1 eV off, and five vacancies other than O's in compounds with a gap were 0.2 to 1.1 eV too low; no alloy or metallic compound was checked, and of magnetic compounds only two oxides, whose O vacancies were 0.3 and 0.9 eV too high."}, "notes": ["It is in a supercell of 64 atoms that repeats every 12.6 Å.", "In the compound the chemical potential of Sb is at most its element's, and wherever it is lower, the vacancy costs less by as much.", "Only the neutral defect was calculated, though in a crystal with a gap a charged one may cost less.", "The values leave out spin–orbit coupling.", "The remaining notes are on the crystal's structure and ground state.", "The ground state's two gaps alone don't show whether spin–orbit coupling has inverted the bands.", "With spin–orbit coupling a gap in r²SCAN+rVV10 is usually too narrow, unless the bands are inverted, so it needn't be nearer the real one than the gap without."], "caution": "Some of these results are doubtful; see the notes after them.", "values": {"formation_energy_with_its_atom_put_in_its_element_eV": 2.86, "the_same_with_no_atom_moved_eV": 3.41, "element_as": "rhombohedral Sb (space group R-3m)", "change_of_net_moment_muB": null}, "structure": {"cell": {"a": 6.322, "c": 12.56}, "sites": [["In", "4a", 0, 0, 0], ["Ga", "4b", 0, 0, 0.5], ["Sb", "8d", 0.2729, 0.25, 0.125]], "relaxed_in": "r²SCAN+rVV10", "starting_structure": "a calculated one from the Alexandria database"}, "ground_state": {"method": "r²SCAN+rVV10", "program": "dft", "energy_above_hull_meV_per_atom": 5, "magnetic_order": "none"}, "notes_on_the_results": {"notes": ["In the unrelaxed cell, electrons or holes crowd the bands, for which our own rough estimate has taken 0.19 eV off. Without such corrections, relaxing gains 0.74 eV.", "Relaxing moves the nearest atoms: 2 Ga by between 0.34 Å inwards and 0.51 Å outwards; 2 In by 0.39 to 1.02 Å inwards. The distances that shorten by 0.4 Å or more, to under 3.6 Å, are 1 In–In from 4.46 to 3.13 Å and 1 Ga–In from 4.46 to 3.13 Å.", "It has no moment in this cell, where both spins share an odd number of electrons equally, though a lone vacancy would have at least one unpaired. The crystal's gap in r²SCAN+rVV10 is 0.28 eV, and the vacancy leaves 1.0 electrons in it, about 0.2 eV above the valence band (from −0.1 to 0.4 eV in this cell), and 1.0 empty states in it, about 0.2 eV above the valence band (from −0.1 to 0.4 eV in this cell).", "The final run's finer k-points raised the vacancy's energy by 0.08 eV, which is included. A learned potential (PET-OMat) gave DFT its first guess. It also pushed the atoms around this vacancy to look for other minima, and the lowest that it reached in that way led DFT to the form that counts. Such a search can miss a still lower one. Also relaxed: the same site from its first guess, 0.03 eV higher (its largest move is In's 0.73 Å, its shortest new contact is In–In at 3.14 Å and its highest filled level lies about 0.3 eV above the valence band).", "The remaining notes are on the crystal's structure and ground state.", "In r²SCAN+rVV10, a gap as narrow as this crystal's is often half the real one, or less."]}, "run_times": {"this_property": ["The learned potential PET-OMat, relaxations of a supercell with a vacancy (63 atoms, 1 defect position): 42 s on 16 vCPUs (Intel Xeon).", "r²SCAN+rVV10 relaxation in a fixed cell, 4 runs (9 k-points): from 2.1 min (63 atoms, 11 steps) to 2.5 min (63 atoms, 12 steps) on 16 vCPUs (AMD EPYC), summing to 9.0 min.", "r²SCAN+rVV10 single point, 9 runs (63 atoms): from 35 s (9 k-points) to 3.3 min (3×3×3 k-mesh) on 16 vCPUs, summing to 18 min.", "r²SCAN+rVV10 single point, 2 runs (8 atoms): 11 s (72 k-points) and 18 s (6×6×6 k-mesh) on 4 vCPUs (AMD EPYC).", "Together these used 7.4 vCPU-hours.", "Its runs, timed or not, include those on the perfect crystal, but not any shared ones behind its element's energy."]}}